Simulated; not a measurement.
{"formula": "Ag2Ni3F8", "space_group": "C2/m", "property": "lattice thermal conductivity", "of": {"temperature_K": 600}, "method": {"name": "the phonons' Boltzmann equation with three-phonon, four-phonon and isotope scattering but none by spins, and wave-like tunnelling between branches, on forces from r²SCAN+U", "program": "The DFT code, phono3py 4.13 and FourPhonon 1.3, with our own scripts for the force constants", "known_error": "In our tests near 300 K, some in PBEsol, crystals that were too anharmonic for this method or had imaginary modes came out at 0.3 to 4 times the measured value."}, "notes": ["The crystal is taken as perfectly ordered, and any mixing of its elements on one kind of site, as in a solid solution, would usually lower the conductivity, and greatly if their masses differ widely.", "The forces are those of the ferromagnetic state that was calculated, at 0 K. Heat that the spins carry is left out, and so is their scattering of phonons. That scattering would lower the lattice's part, above all where the spins are disordered. In our test at 300 K, MnF₂, MnO and MnTe, and NiO and Fe₂O₃ with a U, came out at 0.7 to 1.4 times their measured conductivities, but Cr₂O₃ at 3.4 times.", "An element's sites are numbered in the order in which the structure lists them.", "Wavevectors q are in the reciprocal axes of the conventional cell.", "The remaining notes are on the crystal's structure and ground state.", "In our tests on five chlorides and bromides, the gap in r²SCAN with a U was up to 1.5 eV too narrow. We have tested no fluoride, whose gap may be several eV too narrow.", "r²SCAN+U can choose the wrong magnetic order, or give one to a crystal that really has none."], "caution": "Some of these results are doubtful; see the notes after them.", "structure": {"cell": {"a": 11.56, "b": 6.119, "c": 5.25, "beta": 71.99}, "sites": [["Ag", "4i", 0.2733, 0, 0.1621], ["Ni", "2a", 0, 0, 0], ["Ni", "4h", 0, 0.2567, 0.5], ["F", "4i", 0.0946, 0, 0.5998], ["F", "4i", 0.3985, 0, 0.4399], ["F", "8j", 0.0989, 0.2242, 0.1148]], "relaxed_in": "r²SCAN+U (U = 2.4 eV on Ni)", "starting_structure": "a calculated one from the Alexandria database"}, "values": {"conductivity_W_per_m_K": null}, "ground_state": {"method": "r²SCAN+U", "program": "dft", "energy_above_hull_meV_per_atom": 44, "magnetic_order": "ferromagnetic", "kind_of_order_is_decided_in_this_method": false}, "notes_on_the_results": {"notes": ["The conductivity isn't settled, since in displacements as large as thermal motion's at 600 K the cubic forces are 33.9% of the harmonic ones, and we trust force constants of the lattice at rest only up to 30%. The fitted force constants give no imaginary phonon.", "Its phonons' widths are on average 8.9% of their frequencies, where we trust this perturbation theory only up to 8%. The solution itself came to 1.13 W/(m K), as a mean over directions. That and the figures below may be far off, and count as no values. In our tests, crystals that were too anharmonic mostly came out at 0.4 to 0.9 times their measured conductivities, but CuI at 4 times. The force constants were fitted to the forces in 108 randomly displaced supercells, with Born charges found by perturbation theory with PBEsol+U, on the crystal as relaxed in that, with a U of 6.2 eV on Ni.", "By direction, the solution came to 0.90 W/(m K) along a, 1.19 along b and 1.37 along c, and its principal values are 0.82, 1.19 and 1.37. The lowest lies 5° from the normal to b and c.", "The heat capacity is 2.94 MJ/(m³ K). In displacements as large as classical thermal motion's, the cubic forces are 34% of the harmonic ones. The strongest bonds set that figure, which says little of a loosely held atom. Over all the modes, most of which carry little heat, the phonons' widths are on average 8.9% of their frequencies. Four-phonon collisions make 23% of the scattering of those that carry the heat.", "Half of the heat is carried by phonons below 41 cm⁻¹, and nine tenths below 188, in a spectrum that reaches 483. Half is carried by free paths of over 6.4 nm, in modes that hold 0.87% of the heat capacity. Half is carried by phonons that are faster than 1.8 km/s, and half by those that live longer than 3.1 ps. These medians follow whichever modes still carry the heat, so more scattering can raise them.", "By frequency, in steps of 50 cm⁻¹ from zero, the shares of the heat are 61, 17, 8, 4, 3 and 2%, with 4% above 300. By branch, counted from the lowest at each wavevector, the first 6 carry 20, 28, 23, 2, 2 and 2%, and the other 33 together 23%.", "These are the 8 modes with the largest shares of the heat on this mesh of 630 wavevectors, each with its number of equivalent wavevectors, its frequency, speed and lifetime, and their joint share: branch 3 at q = (0, 1/7, 0), ×2, 33 cm⁻¹, 3.7 km/s, 8.1 ps, 2.6%; branch 3 at q = (1/5, 0, 0), ×2, 25 cm⁻¹, 4.0 km/s, 9.7 ps, 2.5%; branch 3 at q = (0, 0, 1/9), ×2, 33 cm⁻¹, 4.2 km/s, 6.6 ps, 2.3%; branch 3 at q = (1/5, 0, 1/9), ×2, 36 cm⁻¹, 4.2 km/s, 6.3 ps, 2.2%; branch 3 at q = (1/5, 1/7, 0), ×4, 38 cm⁻¹, 3.6 km/s, 4.3 ps, 1.9%; branch 2 at q = (1/5, 1/7, 0), ×4, 19 cm⁻¹, 2.2 km/s, 11 ps, 1.9%; branch 3 at q = (1/5, 1/7, 1/9), ×4, 44 cm⁻¹, 3.5 km/s, 4.6 ps, 1.9%; branch 2 at q = (0, 1/7, 1/9), ×4, 23 cm⁻¹, 1.9 km/s, 12 ps, 1.6%. The modes nearest Γ also stand for the longer waves that the mesh misses, so their shares, and those of the lowest frequencies, depend on the mesh. The four-phonon rates are sampled at random, so the lifetime and share of a mode that is scattered mostly that way can be far off.", "It would be 19% higher without four-phonon scattering, the same with one isotope of each element, and the same by relaxation times, which treat every collision as resisting the flow. Tunnelling between modes gives 39% of it, or 0.44 W/(m K), which is left out of the shares of the heat above. Our own correction for the longest sound waves, which phono3py's mesh samples poorly, gives 8% of the conductivity. In grains of 100 nm, whose walls scatter every phonon, it is 1.05 W/(m K), or 93% as much. That includes 0.44 W/(m K) of tunnelling, which was calculated again with the walls' scattering added to the modes' widths. Of the heat in those grains, tunnelling aside, half is carried below 44 cm⁻¹ and nine tenths below 204, and the lowest three branches carry 68%. With tunnelling, the conductivity within such a grain is 0.83 W/(m K) along a, 1.12 along b and 1.28 along c. Tunnelling isn't calculated again for the mean values without four-phonon scattering and with one isotope of each element, but is held at 0.44 W/(m K).", "By the fitted force constants, the lowest optical mode at Γ is 66 cm⁻¹, moving the atoms mostly along b, with 80% of its kinetic energy on Ag; and the lowest mode of the waves that double the cell, at the zone-boundary point q = (1, 0, 0), is 36 cm⁻¹, moving the atoms mostly along b, with 50% of its kinetic energy on Ni (35% on Ni2 and 16% on Ni1), 38% on F (15% on F3 and 11% on F2) and 12% on Ag. Under 40 cm⁻¹ the fit can be off by tens of cm⁻¹, and can hide a weak instability. A mode can be low because its atoms are heavy, so these shares needn't show which atom is held most loosely.", "At 600 K its phonons are strongly damped. Heat then also shifts their frequencies, which is left out, and can change the value by a third or more.", "A separate calculation of its harmonic spectrum, by frozen waves, found no imaginary mode at its own wavevectors.", "The remaining notes are on the crystal's structure and ground state.", "The crystal's relaxation moved far from the starting structure.", "The magnetic order is undecided, since the lowest states are too close to rank with confidence.", "The gap depends on the order: in r²SCAN+U and on the same k-points, another state, with opposed spins and no net moment, has a gap that is 0.11 eV wider."]}, "run_times": {"this_property": ["Drawing of randomly displaced supercells: 2 s on 4 vCPUs (AMD EPYC).", "r²SCAN+U single point, 98 runs (spin-polarised): from 12 s (52 atoms, 4 k-points) to 47 s (65 atoms, 2×2×2 k-mesh) on 16 vCPUs (AMD EPYC), summing to 39 min.", "r²SCAN+U single point, 14 runs (spin-polarised): from 22 s (39 atoms, 4 k-points) to 40 s (52 atoms, 3 k-points) on 4 vCPUs (AMD EPYC), summing to 7.3 min.", "PBEsol+U single point (13 atoms, 60 k-points, spin-polarised): 11 s on 4 vCPUs (AMD EPYC).", "PBEsol+U relaxation, 2 runs (13 atoms, spin-polarised): 12 s (60 k-points, 7 steps) and 18 s (216 k-points, 2 steps) on 16 vCPUs (AMD EPYC).", "PBEsol+U single point with band energies, 2 runs (13 atoms, 216 k-points, spin-polarised): 8 s (bands at 10 k-points) and 21 s (bands at 110 k-points) on 16 vCPUs (AMD EPYC).", "PBEsol+U DFPT permittivity and Born charges with their ground state (13 atoms, 84 k-points, further k-points of its own for the field's response, spin-polarised): 47 s on 16 vCPUs (AMD EPYC).", "phono3py and FourPhonon, phonon Boltzmann transport with three-phonon scattering and randomly sampled four-phonon processes, after a fit of force constants to given forces (13 atoms, 630 three-phonon q-points): 6.6 min on 16 vCPUs (AMD EPYC).", "Together these used 13 vCPU-hours."]}}